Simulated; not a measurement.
{"formula": "BaAg6In12", "space_group": "R-3m", "property": "relaxed structure and formation energy", "method": {"name": "r²SCAN", "program": "dft", "known_error": "On alloys and other crystals with few anions or none in our tests, it missed measured formation enthalpies by 0.05 eV per atom and volumes by 1.5% on average. Its competing phases and elements may have used any of our builds. Put on one zero, their energies agreed within 0.13 meV per atom in nine of ten, but about one magnetic run in fifty ended in another state."}, "notes": ["A learned potential took the relaxation's first steps, and DFT finished it. No distortion of lower symmetry was looked for, except any that an order of spins or orbitals brings, so the crystal may be unstable against one.", "The hull is built from a list of measured and predicted phases of these elements, in the same method. Most of those were relaxed by a learned potential and then loosely by DFT, which in a few left the potential's cell as it was.", "In our tests the cohesive energies of 22 transition metals missed by 0.4 eV per atom on average, and a compound carries its elements' errors in proportion.", "The states at the Fermi level are averaged over about 0.1 eV.", "A label such as In1 counts that element's sites, in the structure's order.", "The formation energy is relative to bcc Ba, fcc Ag and tetragonal In.", "Our list of phases has no other structure of this formula, so none was compared."], "structure": {"cell": {"a": 12.868, "c": 9.789}, "sites": [["Ba", "3a", 0, 0, 0], ["Ag", "18h", 0.1448, 0.8552, 0.575], ["In", "18g", 0.3857, 0, 0.5], ["In", "18h", 0.0839, 0.9161, 0.3201]], "relaxed_in": "r²SCAN", "before_relaxation": {"source": "a calculated one from the Alexandria database", "space_group": "R-3m", "cell": {"a": 13.04, "c": 9.888}, "sites": [["Ba", "3a", 0, 0, 0], ["Ag", "18h", 0.146, 0.854, 0.5771], ["In", "18g", 0.3852, 0, 0.5], ["In", "18h", 0.0842, 0.9158, 0.3226]]}}, "values": {"formation_energy_eV_per_atom": -0.095, "energy_above_hull_meV_per_atom": 90, "cohesive_energy_eV_per_atom": 2.62, "band_gap_eV": 0.0, "states_at_fermi_level_per_eV_per_atom": 0.37, "unenhanced_sommerfeld_coefficient_mJ_per_K2_per_mol_of_atoms": 0.88, "density_g_per_cm3": 7.67, "volume_Å3_per_atom": 24.63, "magnetic_order": "none", "dimensions_of_bonding": 3, "is_polar": false, "nearest_neighbours_Å": {"Ag–In": 2.8, "Ba–In": 3.65}, "neighbours": {"Ba": "18 In (6 at 3.65 and 12 at 4.32 Å) and 6 Ag at 4.30 Å", "Ag": "8 In at 2.80 to 3.23 Å, 2 Ag at 3.55 Å and 1 Ba at 4.30 Å", "In1": "4 Ag (2 at 2.80 and 2 at 2.97 Å), 5 In (1 at 2.94, 2 at 3.16 and 2 at 3.47 Å) and 2 Ba at 4.32 Å [2 more In at 3.89 Å]", "In2": "4 Ag (1 at 2.84, 2 at 2.99 and 1 at 3.23 Å), 4 In (2 at 3.16 and 2 at 3.24 Å) and 1 Ba at 3.65 Å"}, "lowest_mixture_of_other_formulas": [{"formula": "BaAgIn6", "space_group": "P4/mmm", "share_of_atoms": 0.421, "formation_energy_eV_per_atom": -0.352, "structure_is_from": "Alexandria"}, {"formula": "AgIn2", "space_group": "Fm-3m", "share_of_atoms": 0.41, "formation_energy_eV_per_atom": -0.066, "structure_is_by_analogy": true}, {"formula": "Ag3In", "space_group": "Pmmn", "share_of_atoms": 0.168, "formation_energy_eV_per_atom": -0.054, "structure_is_by_analogy": true}], "energy_above_that_mixture_meV_per_atom": 90}, "notes_on_the_results": {"notes": ["The AgIn₂ in the mixture lies 19 meV per atom below a measured form, which is in space group I4/mcm (COD 1509415).", "No lower state came from starting with parallel spins."]}, "run_times": {"relaxation_and_ground_state": ["The learned potential PET-MAD, first guess at the structure, which DFT may not use (19 atoms): 15 s on 4 vCPUs (Intel Xeon).", "r²SCAN single point, 2 runs (19 atoms): 21 s (100 k-points, light settings) and 31 s (3×3×3 k-mesh, spin-polarised) on 4 vCPUs (Intel Xeon).", "r²SCAN single point, 3 runs (19 atoms): from 9 s to 20 s (both of those: 100 k-points, spin-polarised, light settings) on 16 vCPUs, summing to 44 s.", "r²SCAN relaxation, 2 runs (19 atoms): 13 s (100 k-points, 5 steps) and 24 s (6×6×6 k-mesh, 4 steps) on 16 vCPUs (Intel Xeon).", "r²SCAN single point with band energies (19 atoms, 100 k-points, bands at 71 k-points): 17 s on 16 vCPUs (AMD EPYC).", "Together these used 31 vCPU-minutes."]}}